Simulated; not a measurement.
{"material": "amorphous SiO₂/largely crystalline HfO₂ with an oxide layer of 75% Ta and 25% Dy", "family": "dipole layers between amorphous silica and largely crystalline hafnia", "design": {"dopant": "Dy", "codopant": "Ta", "share": 75}, "added_cations_1e14_per_cm2": {"Dy": 1.81, "Ta": 5.44}, "method": "Learned potentials made this structure. NEP89 quenched the two films, and PET-MAD relaxed them, and then, with every mass set to 25 u, melted the middle of the stack at 5000 K, held it at 3200 K for 4.5 ps, cooled it to 1400 K in 9 ps and then to 100 K, and relaxed it. r²SCAN in our DFT code at 500 eV (PAW, Γ point, dipole correction) then relaxed it for up to 12 steps, towards 0.12 eV/Å. Atoms tagged 0 stayed where the potentials put them, and those tagged 2 moved as one body. The undoped stacks' and crystalline oxides' values were calculated beforehand in our DFT code, with the same PAW files. A threshold shift is the vacuum step of a blank, which is the same stack with a layer of HfO₂, less this stack's. The learned potential is poor for open 4f shells, so it melted Y in place of Dy, and only the DFT relaxation tells the two apart. There Dy is trivalent, with its 4f electrons held in the core, so their levels are left out of the gap.", "check_against_measurements": "This method missed its check: for six elements, differences between mean shifts were 0.32 V off, where 0.25 was allowed and predicting no change gives 0.44. That supports a large change's direction, and not its size. The other quantities are unchecked. Measured with Dy alone, in other stacks: about −0.25 V from a 1 nm cap, of which an unknown share reached the interface (Van Elshocht et al., Journal of Vacuum Science and Technology B 27, 209, 2009).", "limits": "There is no silicon channel, gate metal or fixed charge, and the layer was put at the interface by hand. The potentials have no explicit long-range electrostatics. PET-MAD's energies favour large dipoles more than r²SCAN's do, so it probably exaggerates differences between layers. The slab's free faces can set its gap. The melt's height is fixed by an assumed volume for each oxide, which the added thickness mostly repeats.", "note": "This is one small glass. Its step scatters from glass to glass by 0.6 to 1.2 V, depending on the layer, so only the mean of many is a prediction. A state's shares are as our DFT code divides it among the atoms, and another division would give other shares.", "caution": "Some of these results are doubtful; see the notes after them.", "zero_of_the_shifts": "The blank only adds HfO₂ to HfO₂, which should shift nothing, yet its vacuum step lies 0.26 ± 0.05 V from that of the stack with no layer, for an unknown cause. So the zero of these shifts is unsure by about that much, and those from the blank were mostly more negative than the measured ones. This layer's mean shift is negative from the blank and positive from the stack with no layer, so the calculation doesn't show which way it moves a threshold.", "threshold_shift_of_all_cells_V": {"mean": -0.129, "standard_error": 0.079, "cells": 127, "mean_from_the_stack_with_no_layer": 0.136}, "r2SCAN": {"vacuum_step_hafnia_less_silica_eV": -1.576, "slab_gap_eV": 2.923, "highest_filled_state_shares": {"Si": 0.03, "O": 0.95, "Hf": 0.0, "Ta": 0.0, "Dy": 0.02}, "lowest_empty_state_shares": {"Si": 0.02, "O": 0.35, "Hf": 0.08, "Ta": 0.55, "Dy": 0.01}, "threshold_shift_V": -0.446, "largest_force_left_eV_per_angstrom": 0.093, "dopants": {"Dy": {"effective_coordination_number": 4.27, "oxygen_bond_angstrom": 2.175, "share_of_its_oxygens_on_Si": 0.78, "share_of_its_oxygens_on_Hf": 0.22}, "Ta": {"effective_coordination_number": 4.88, "oxygen_bond_angstrom": 1.937, "share_of_its_oxygens_on_Si": 0.43, "share_of_its_oxygens_on_Hf": 0.6}}, "Si_O_Si_bridges": 38, "oxygens_on_one_Si": 20, "O_O_bonds": 0}, "structure_from_the_learned_potentials": {"cell_angstrom": [10.5, 10.5, 30.0], "elements": "Si O Si O Si O Si Si O O O Si O Si O O O Si O O O O Si O Si O O O O Si O O O O O O Si Si Si Si Si O O O O O Si O O O O O O O O O Si O O O Si Si O O O Si O Si O O Si Si O O Hf Hf O O Hf O Hf O O O O Hf Hf O Hf O Hf O O Hf O O O O O Hf O Hf O O O O Hf O O O O Hf O O Hf O O Hf Hf O O Hf O Hf Hf O Hf O O O Hf O O O Hf O O O O O O Hf Hf O O O Ta Dy O O O O O O Ta Ta O O O Dy O O O Ta O O Ta O Ta O", "tags": "01010000111111011111110110011001001011101000011110000010000101001101001012122112212112211222111221112121111122121111221112221212122122122212122211111111111111111111111111", "positions_angstrom": [[3.743, 9.258, 7.436], [1.515, 10.009, 10.515], [0.996, 9.025, 6.595], [2.233, 3.075, 11.002], [5.669, 6.847, 7.602], [3.729, 0.395, 7.65], [1.188, 6.043, 6.275], [9.689, 3.949, 6.044], [5.906, 9.258, 11.315], [0.933, 8.975, 18.611], [9.111, 1.683, 13.226], [8.676, 1.075, 9.528], [1.53, 7.431, 10.331], [1.172, 4.179, 11.355], [6.398, 7.084, 9.027], [9.699, 6.154, 14.227], [7.894, 2.388, 18.342], [6.751, 4.748, 12.067], [0.182, 4.592, 10.119], [8.372, 10.286, 10.558], [5.436, 3.915, 12.195], [5.842, 6.753, 18.111], [3.985, 4.706, 6.397], [9.821, 3.626, 15.519], [5.928, 1.522, 15.862], [5.349, 4.508, 5.471], [6.988, 3.467, 7.304], [8.959, 2.291, 10.59], [5.172, 8.68, 13.71], [10.188, 5.199, 8.71], [9.614, 4.097, 7.671], [7.897, 8.857, 13.007], [8.946, 6.193, 8.994], [3.477, 3.138, 6.635], [3.54, 5.608, 10.109], [4.702, 2.614, 8.717], [2.263, 3.978, 15.819], [10.34, 5.208, 15.302], [1.835, 10.036, 12.112], [4.295, 1.884, 7.332], [9.087, 2.846, 12.094], [2.595, 9.152, 6.287], [4.532, 5.652, 7.647], [8.241, 4.316, 5.338], [0.747, 9.041, 8.205], [1.322, 0.955, 12.785], [2.693, 6.528, 11.059], [8.078, 7.714, 10.819], [1.787, 5.538, 12.038], [8.18, 1.117, 6.3], [0.695, 7.567, 5.928], [9.844, 1.242, 8.31], [0.072, 10.287, 6.106], [0.232, 5.026, 5.458], [3.47, 10.083, 12.234], [2.716, 5.594, 5.872], [6.854, 4.629, 6.153], [5.634, 1.477, 6.52], [7.288, 1.22, 8.711], [8.06, 3.956, 12.569], [9.772, 1.103, 6.658], [7.553, 9.123, 11.394], [5.046, 8.304, 7.1], [3.22, 8.6, 8.829], [7.085, 5.176, 10.541], [7.644, 6.52, 9.841], [6.85, 6.189, 6.663], [1.724, 8.777, 9.469], [0.929, 5.877, 7.886], [10.278, 2.436, 5.86], [4.552, 8.893, 12.187], [7.044, 1.832, 7.215], [6.573, 3.417, 20.385], [3.107, 3.076, 22.649], [5.906, 8.698, 19.42], [1.858, 6.567, 24.235], [5.961, 4.822, 24.659], [5.658, 6.423, 15.381], [3.108, 9.954, 20.582], [0.712, 4.818, 24.662], [1.859, 3.07, 24.235], [1.564, 0.821, 20.082], [8.356, 3.069, 22.649], [6.984, 7.165, 20.279], [10.271, 3.121, 18.903], [9.77, 8.318, 23.131], [7.108, 3.07, 24.236], [2.682, 9.631, 16.416], [5.487, 1.922, 19.531], [0.714, 8.318, 24.656], [4.521, 8.322, 23.131], [5.636, 10.071, 22.846], [4.352, 5.473, 20.64], [6.001, 5.351, 19.617], [2.066, 4.178, 20.136], [0.714, 1.32, 24.658], [8.355, 6.573, 22.649], [9.462, 1.295, 20.891], [6.159, 3.068, 15.469], [7.693, 0.363, 17.754], [3.155, 4.823, 24.607], [8.98, 6.626, 20.434], [0.384, 6.566, 22.846], [3.608, 2.097, 18.687], [4.626, 8.553, 20.927], [2.022, 8.326, 20.799], [10.378, 10.136, 20.116], [9.648, 8.473, 20.988], [0.386, 3.07, 22.845], [3.105, 10.069, 22.648], [0.106, 3.463, 12.468], [9.771, 4.818, 23.132], [9.486, 4.748, 21.098], [7.528, 5.07, 16.502], [8.958, 3.883, 17.451], [0.315, 8.135, 16.232], [8.406, 1.323, 24.607], [1.857, 10.068, 24.232], [7.711, 7.046, 17.252], [9.623, 0.1, 18.211], [10.446, 0.336, 15.146], [9.771, 1.32, 23.131], [5.963, 1.32, 24.661], [7.107, 6.571, 24.234], [8.637, 3.086, 20.44], [3.156, 8.32, 24.606], [2.449, 6.339, 20.473], [3.155, 1.322, 24.6], [2.457, 6.696, 18.406], [8.402, 4.821, 24.604], [4.521, 4.821, 23.132], [1.888, 3.825, 17.394], [8.406, 8.321, 24.607], [8.355, 10.072, 22.65], [0.733, 10.037, 16.842], [5.635, 3.07, 22.847], [3.106, 6.57, 22.649], [5.964, 8.323, 24.658], [1.776, 1.214, 17.4], [0.382, 10.069, 22.845], [9.168, 7.534, 18.497], [4.523, 1.32, 23.13], [7.109, 10.07, 24.236], [5.634, 6.572, 22.844], [1.824, 2.682, 14.944], [4.142, 9.853, 18.687], [0.687, 7.149, 17.993], [4.194, 3.642, 10.432], [4.449, 0.971, 15.479], [0.442, 6.342, 19.753], [8.156, 5.091, 18.998], [3.82, 4.327, 15.711], [5.388, 4.132, 18.065], [3.757, 7.535, 11.828], [0.343, 1.82, 14.064], [1.74, 2.812, 19.01], [7.308, 0.707, 15.783], [1.457, 5.232, 15.202], [1.065, 8.905, 12.934], [9.922, 8.284, 14.094], [6.682, 0.151, 19.589], [4.456, 1.118, 20.98], [6.746, 6.183, 12.898], [5.58, 4.681, 16.284], [5.638, 1.268, 17.514], [10.08, 5.687, 16.924], [6.577, 7.533, 14.13], [7.016, 8.968, 17.672], [3.59, 0.53, 17.202], [7.939, 7.889, 15.432]]}, "structure_after_r2SCAN": {"cell_angstrom": [10.5, 10.5, 30.0], "elements": "Si O Si O Si O Si Si O O O Si O Si O O O Si O O O O Si O Si O O O O Si O O O O O O Si Si Si Si Si O O O O O Si O O O O O O O O O Si O O O Si Si O O O Si O Si O O Si Si O O Hf Hf O O Hf O Hf O O O O Hf Hf O Hf O Hf O O Hf O O O O O Hf O Hf O O O O Hf O O O O Hf O O Hf O O Hf Hf O O Hf O Hf Hf O Hf O O O Hf O O O Hf O O O O O O Hf Hf O O O Ta Dy O O O O O O Ta Ta O O O Dy O O O Ta O O Ta O Ta O", "tags": "01010000111111011111110110011001001011101000011110000010000101001101001012122112212112211222111221112121111122121111221112221212122122122212122211111111111111111111111111", "positions_angstrom": [[3.743, 9.258, 7.436], [1.615, 10.113, 10.478], [0.996, 9.025, 6.595], [2.348, 3.2, 10.957], [5.669, 6.847, 7.602], [3.729, 0.395, 7.65], [1.188, 6.043, 6.275], [9.689, 3.949, 6.044], [6.006, 9.291, 11.283], [1.219, 9.169, 18.574], [9.304, 1.724, 13.234], [8.692, 1.108, 9.514], [1.54, 7.525, 10.383], [1.252, 4.266, 11.32], [6.398, 7.084, 9.027], [9.959, 6.358, 14.24], [8.199, 2.614, 18.328], [6.828, 4.787, 12.123], [0.212, 4.628, 10.117], [8.462, 10.303, 10.522], [5.482, 3.998, 12.239], [6.121, 7.051, 18.162], [3.985, 4.706, 6.397], [10.078, 3.82, 15.487], [6.242, 1.726, 15.822], [5.349, 4.508, 5.471], [6.988, 3.467, 7.304], [8.987, 2.31, 10.596], [5.31, 8.737, 13.676], [10.188, 5.199, 8.71], [9.614, 4.097, 7.671], [8.033, 8.934, 12.962], [8.946, 6.193, 8.994], [3.477, 3.138, 6.635], [3.581, 5.739, 10.096], [4.702, 2.614, 8.717], [2.551, 4.129, 15.732], [10.639, 5.386, 15.27], [1.999, 10.172, 12.061], [4.295, 1.884, 7.332], [9.185, 2.867, 12.095], [2.595, 9.152, 6.287], [4.532, 5.652, 7.647], [8.241, 4.316, 5.338], [0.747, 9.041, 8.205], [1.537, 1.104, 12.74], [2.734, 6.633, 11.072], [8.124, 7.732, 10.799], [1.839, 5.618, 12.028], [8.18, 1.117, 6.3], [0.695, 7.567, 5.928], [9.844, 1.242, 8.31], [0.072, 10.287, 6.106], [0.232, 5.026, 5.458], [3.633, 10.189, 12.168], [2.716, 5.594, 5.872], [6.854, 4.629, 6.153], [5.634, 1.477, 6.52], [7.288, 1.22, 8.711], [8.129, 3.949, 12.576], [9.772, 1.103, 6.658], [7.646, 9.158, 11.354], [5.046, 8.304, 7.1], [3.22, 8.6, 8.829], [7.108, 5.219, 10.586], [7.654, 6.541, 9.839], [6.85, 6.189, 6.663], [1.739, 8.835, 9.47], [0.929, 5.877, 7.886], [10.278, 2.436, 5.86], [4.661, 8.952, 12.168], [7.044, 1.832, 7.215], [6.889, 3.651, 20.369], [3.457, 3.334, 22.627], [6.218, 8.926, 19.395], [2.208, 6.826, 24.214], [6.311, 5.08, 24.637], [5.894, 6.643, 15.468], [3.458, 10.22, 20.571], [1.062, 5.077, 24.64], [2.209, 3.328, 24.213], [1.908, 1.057, 20.04], [8.706, 3.327, 22.628], [7.32, 7.397, 20.275], [10.593, 3.363, 18.878], [10.12, 8.576, 23.109], [7.458, 3.328, 24.214], [2.995, 9.832, 16.398], [5.819, 2.167, 19.494], [1.064, 8.577, 24.634], [4.871, 8.58, 23.109], [5.985, 10.33, 22.824], [4.676, 5.699, 20.641], [6.326, 5.594, 19.627], [2.402, 4.418, 20.062], [1.064, 1.578, 24.636], [8.705, 6.831, 22.627], [9.817, 1.552, 20.871], [6.504, 3.273, 15.447], [8.019, 0.602, 17.734], [3.504, 5.082, 24.586], [9.31, 6.871, 20.414], [0.734, 6.825, 22.824], [3.932, 2.308, 18.638], [4.956, 8.793, 20.912], [2.344, 8.605, 20.764], [10.719, 10.384, 20.096], [9.985, 8.715, 20.95], [0.736, 3.328, 22.823], [3.455, 10.328, 22.626], [0.202, 3.528, 12.431], [10.121, 5.076, 23.11], [9.828, 4.999, 21.078], [7.806, 5.304, 16.524], [9.254, 4.106, 17.437], [0.589, 8.337, 16.199], [8.755, 1.582, 24.585], [2.207, 10.327, 24.211], [7.963, 7.29, 17.227], [9.945, 0.332, 18.197], [10.705, 0.497, 15.139], [10.121, 1.579, 23.11], [6.313, 1.578, 24.639], [7.457, 6.829, 24.212], [8.967, 3.342, 20.429], [3.506, 8.578, 24.584], [2.773, 6.609, 20.445], [3.505, 1.58, 24.579], [2.786, 6.937, 18.392], [8.752, 5.08, 24.582], [4.871, 5.08, 23.11], [2.195, 4.012, 17.316], [8.756, 8.579, 24.586], [8.705, 10.33, 22.628], [1.054, 10.233, 16.819], [5.985, 3.329, 22.825], [3.456, 6.829, 22.627], [6.314, 8.581, 24.636], [2.081, 1.416, 17.371], [0.732, 10.327, 22.824], [9.479, 7.691, 18.439], [4.873, 1.578, 23.108], [7.459, 10.329, 24.215], [5.984, 6.83, 22.822], [2.063, 2.832, 14.878], [4.469, 10.078, 18.662], [0.998, 7.346, 17.955], [4.304, 3.784, 10.393], [4.759, 1.18, 15.445], [0.784, 6.597, 19.746], [8.469, 5.28, 19.011], [4.121, 4.439, 15.652], [5.669, 4.4, 18.059], [3.805, 7.625, 11.85], [0.564, 1.968, 14.022], [2.06, 3.042, 18.954], [7.621, 0.902, 15.759], [1.752, 5.385, 15.107], [1.246, 9.065, 12.924], [10.116, 8.486, 14.114], [6.996, 0.399, 19.55], [4.8, 1.375, 20.954], [6.899, 6.211, 12.976], [5.861, 4.866, 16.26], [5.96, 1.493, 17.472], [10.455, 5.842, 16.904], [6.772, 7.663, 14.098], [7.374, 9.207, 17.675], [3.904, 0.745, 17.174], [8.142, 8.083, 15.388]]}, "notes_on_the_results": {"known_limit": "Where our DFT code holds a lanthanide's 4f shell in the core, it uses pslibrary's PAW files with an added f projector. That projector was set by agreement with VASP, so a repeat in VASP isn't wholly independent. "}, "run_times": ["melt and quench of 2 cells with the learned potential PET-MAD, 64 runs (170 atoms): 2,599 to 6,915 s each on 4 vCPUs (AMD EPYC, Intel Xeon).", "r²SCAN relaxation in our DFT code, 128 runs (170 atoms): 125 to 1,267 s each on 16 vCPUs (AMD EPYC, Intel Xeon).", "HSE06 single point in our DFT code, 4 runs (170 atoms): 543 to 1,200 s each on 16 vCPUs (AMD EPYC, Intel Xeon)."]}